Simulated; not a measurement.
{"formula": "Na3TeO3F3", "space_group": "R3", "property": "band gap", "method": {"name": "HSE06, without phonons or spin–orbit coupling, but for the values that name the coupling", "program": "dft", "known_error": "In our tests on crystals other than halides to which it gave 4 to 6 eV, HSE06 missed 14 measured band gaps by 0.4 eV on average, nearly always too narrow, and 28 edges of absorption by as much, either way."}, "notes": ["The change that spin–orbit coupling makes to the gap is from HSE06 made self-consistent with it.", "Coordinates of k are in the reciprocal axes of the conventional cell."], "values": {"band_gap_eV": 4.55, "gap_type": "indirect", "valence_top_at": "zone-boundary point k = (0, 0.5, 1)", "conduction_bottom_at": "Γ", "least_direct_gap_eV": 4.59, "least_direct_gap_at": "Γ", "band_gap_with_spin_orbit_eV": 4.56, "gap_type_with_spin_orbit": "indirect, but nearly direct", "least_direct_gap_with_spin_orbit_eV": 4.58}, "structure": {"cell": {"a": 5.659, "c": 14.388}, "sites": [["Na", "3a", 0, 0, 0], ["Na", "3a", 0, 0, 0.2081], ["Na", "3a", 0, 0, 0.4864], ["Te", "3a", 0, 0, 0.7209], ["O", "9b", 0.0191, 0.3978, 0.4399], ["F", "9b", 0.0943, 0.6983, 0.2886]], "relaxed_in": "r²SCAN", "starting_structure": "a calculated one from the Open Quantum Materials Database"}, "ground_state": {"method": "r²SCAN", "program": "dft", "energy_above_hull_meV_per_atom": 38, "band_gap_eV": 3.36, "band_gap_with_spin_orbit_eV": 3.36, "magnetic_order": "none"}, "run_times": {"this_property": ["HSE06 single point with band energies, 2 runs (10 atoms): 18 s (50 k-points, bands at 3 k-points) and 22 s (3×3×3 k-mesh, bands at 2 k-points) on 16 vCPUs (Intel Xeon).", "HSE06+SOC single point with band energies (10 atoms, 3×3×3 k-mesh, bands at 2 k-points): 85 s on 16 vCPUs (Intel Xeon).", "Together these used 33 vCPU-minutes."]}}